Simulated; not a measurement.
{"formula": "AgCuCrF6", "space_group": "C2/c", "property": "infrared spectrum", "method": {"name": "r²SCAN+U (U = 1 eV on Cr), from the harmonic vibrations at Γ and the Born charges, with those charges from Berry phases, and with the electronic permittivity in HSE06", "program": "dft", "known_error": "In our tests of r²SCAN on 200 measured infrared and Raman lines of 41 crystals, half of the frequencies were within 1.6% and nine in ten within 7%, soft ones worst, but no intensity was compared with a measurement; none of those tests was on a magnet."}, "notes": ["In our tests HSE06's electronic permittivity was 5% below the measured one in MnO, and 7 to 25% below PBEsol+U's in four oxides.", "By symmetry, the optical modes are 11Ag + 13Bg, seen in Raman spectra alone; and 13Au + 14Bu, seen in infrared spectra alone.", "Only a few kinds of bond are examined in naming a mode's motion, so it may also stretch others.", "The lines are at their harmonic, transverse frequencies. Stability away from Γ wasn't calculated. Intensities are areas, averaged over directions and for a mole of the formula as it's written. A relative one has the largest as 100, and is null where symmetry forbids the line. Brackets give the direction of the field that is absorbed. Only the main shares of the kinetic energy are given.", "The remaining notes are on the crystal's structure and ground state.", "r²SCAN+U can choose the wrong magnetic order, or give one to a crystal that really has none."], "caution": "Some of these results are doubtful; see the notes after them.", "values": {"infrared_active_lines": 27, "strongest_line_cm-1": 537, "its_intensity_km_per_mol": 363, "total_intensity_km_per_mol": 2059, "highest_polar_longitudinal_frequency_cm-1": 619, "lines": [{"frequency_cm-1": 49, "symmetry": "Bg", "relative_intensity": null, "raman_active": true, "kinetic_energy": "F 48%, Cu 30%, Cr 22%"}, {"frequency_cm-1": 51, "symmetry": "Ag", "relative_intensity": null, "raman_active": true, "kinetic_energy": "F 51%, Cu 28%, Cr 21%"}, {"frequency_cm-1": 71, "symmetry": "Bg", "relative_intensity": null, "raman_active": true, "kinetic_energy": "F 55%, Cu 28%, Cr 17%"}, {"frequency_cm-1": 71, "symmetry": "Au (∥ b)", "relative_intensity": 0, "raman_active": false, "kinetic_energy": "Ag 98%"}, {"frequency_cm-1": 72, "symmetry": "Bu (⊥ b)", "relative_intensity": 2, "raman_active": false, "kinetic_energy": "Ag 84%"}, {"frequency_cm-1": 80, "symmetry": "Bu (⊥ b)", "relative_intensity": 7, "raman_active": false, "kinetic_energy": "Ag 48%, F 47%"}, {"frequency_cm-1": 89, "symmetry": "Au (∥ b)", "relative_intensity": 5, "raman_active": false, "kinetic_energy": "Ag 77%"}, {"frequency_cm-1": 96, "symmetry": "Bu (⊥ b)", "relative_intensity": 2, "raman_active": false, "kinetic_energy": "Ag 58%, F 25%"}, {"frequency_cm-1": 111, "symmetry": "Bu (⊥ b)", "relative_intensity": 2, "raman_active": false, "kinetic_energy": "F 60%, Ag 27%"}, {"frequency_cm-1": 114, "symmetry": "Au (∥ b)", "relative_intensity": 2, "raman_active": false, "kinetic_energy": "Ag 81%, F 15%"}, {"frequency_cm-1": 114, "symmetry": "Bg", "relative_intensity": null, "raman_active": true, "kinetic_energy": "F 81%, Cu 16%"}, {"frequency_cm-1": 137, "symmetry": "Bu (⊥ b)", "relative_intensity": 17, "raman_active": false, "kinetic_energy": "Cu 60%, F 28%"}, {"frequency_cm-1": 138, "symmetry": "Bg", "relative_intensity": null, "raman_active": true, "kinetic_energy": "Cu 49%, F 37%"}, {"frequency_cm-1": 146, "symmetry": "Au (∥ b)", "relative_intensity": 0, "raman_active": false, "kinetic_energy": "F 93%"}, {"frequency_cm-1": 148, "symmetry": "Ag", "relative_intensity": null, "raman_active": true, "kinetic_energy": "F 98%"}, {"frequency_cm-1": 182, "symmetry": "Bu (⊥ b)", "relative_intensity": 18, "raman_active": false, "kinetic_energy": "F 68%, Cu 24%"}, {"frequency_cm-1": 183, "symmetry": "Bg", "relative_intensity": null, "raman_active": true, "kinetic_energy": "F 73%, Cu 23%"}, {"frequency_cm-1": 192, "symmetry": "Au (∥ b)", "relative_intensity": 7, "raman_active": false, "kinetic_energy": "F 86%"}, {"frequency_cm-1": 197, "symmetry": "Ag", "relative_intensity": null, "raman_active": true, "kinetic_energy": "F 87%"}, {"frequency_cm-1": 208, "symmetry": "Bg", "relative_intensity": null, "raman_active": true, "kinetic_energy": "F 81%, Cr 16%"}, {"frequency_cm-1": 210, "symmetry": "Bu (⊥ b)", "relative_intensity": 2, "raman_active": false, "kinetic_energy": "F 75%, Cr 16%"}, {"frequency_cm-1": 213, "symmetry": "Ag", "relative_intensity": null, "raman_active": true, "kinetic_energy": "F 100%"}, {"frequency_cm-1": 216, "symmetry": "Au (∥ b)", "relative_intensity": 0, "raman_active": false, "kinetic_energy": "F 93%"}, {"frequency_cm-1": 236, "symmetry": "Bu (⊥ b)", "relative_intensity": 8, "raman_active": false, "kinetic_energy": "F 66%, Cr 19%"}, {"frequency_cm-1": 236, "symmetry": "Bg", "relative_intensity": null, "raman_active": true, "kinetic_energy": "F 69%, Cu 16%"}, {"frequency_cm-1": 253, "symmetry": "Ag", "relative_intensity": null, "raman_active": true, "kinetic_energy": "F 86%"}, {"frequency_cm-1": 262, "symmetry": "Au (∥ b)", "relative_intensity": 3, "raman_active": false, "kinetic_energy": "F 96%"}, {"frequency_cm-1": 262, "symmetry": "Bg", "relative_intensity": null, "raman_active": true, "kinetic_energy": "F 96%"}, {"frequency_cm-1": 268, "symmetry": "Bu (⊥ b)", "relative_intensity": 0, "raman_active": false, "kinetic_energy": "F 96%", "motion": "stretches Cu–F"}, {"frequency_cm-1": 276, "symmetry": "Ag", "relative_intensity": null, "raman_active": true, "kinetic_energy": "F 51%, Cr 29%, Cu 20%"}, {"frequency_cm-1": 280, "symmetry": "Au (∥ b)", "relative_intensity": 3, "raman_active": false, "kinetic_energy": "F 39%, Cr 31%, Cu 28%"}, {"frequency_cm-1": 310, "symmetry": "Bg", "relative_intensity": null, "raman_active": true, "kinetic_energy": "F 76%, Cr 19%"}, {"frequency_cm-1": 316, "symmetry": "Bu (⊥ b)", "relative_intensity": 14, "raman_active": false, "kinetic_energy": "F 70%, Cr 22%"}, {"frequency_cm-1": 402, "symmetry": "Ag", "relative_intensity": null, "raman_active": true, "kinetic_energy": "F 100%"}, {"frequency_cm-1": 405, "symmetry": "Bg", "relative_intensity": null, "raman_active": true, "kinetic_energy": "F 90%", "motion": "stretches Cr–F and Cu–F"}, {"frequency_cm-1": 407, "symmetry": "Bu (⊥ b)", "relative_intensity": 13, "raman_active": false, "kinetic_energy": "F 87%", "motion": "stretches Cu–F and Cr–F"}, {"frequency_cm-1": 408, "symmetry": "Au (∥ b)", "relative_intensity": 0, "raman_active": false, "kinetic_energy": "F 99%"}, {"frequency_cm-1": 422, "symmetry": "Ag", "relative_intensity": null, "raman_active": true, "kinetic_energy": "F 85%", "motion": "stretches Cu–F"}, {"frequency_cm-1": 422, "symmetry": "Au (∥ b)", "relative_intensity": 68, "raman_active": false, "kinetic_energy": "F 83%", "motion": "stretches Cu–F"}, {"frequency_cm-1": 424, "symmetry": "Bg", "relative_intensity": null, "raman_active": true, "kinetic_energy": "F 79%", "motion": "stretches Cu–F and Cr–F"}, {"frequency_cm-1": 429, "symmetry": "Bu (⊥ b)", "relative_intensity": 55, "raman_active": false, "kinetic_energy": "F 80%"}, {"frequency_cm-1": 432, "symmetry": "Ag", "relative_intensity": null, "raman_active": true, "kinetic_energy": "F 87%", "motion": "stretches Cu–F"}, {"frequency_cm-1": 435, "symmetry": "Au (∥ b)", "relative_intensity": 63, "raman_active": false, "kinetic_energy": "F 88%", "motion": "stretches Cu–F"}, {"frequency_cm-1": 476, "symmetry": "Bu (⊥ b)", "relative_intensity": 81, "raman_active": false, "kinetic_energy": "F 57%, Cr 40%", "motion": "stretches Cr–F"}, {"frequency_cm-1": 479, "symmetry": "Bg", "relative_intensity": null, "raman_active": true, "kinetic_energy": "F 56%, Cr 41%", "motion": "stretches Cr–F"}, {"frequency_cm-1": 486, "symmetry": "Ag", "relative_intensity": null, "raman_active": true, "kinetic_energy": "F 77%, Cr 20%", "motion": "stretches Cr–F"}, {"frequency_cm-1": 489, "symmetry": "Au (∥ b)", "relative_intensity": 28, "raman_active": false, "kinetic_energy": "F 82%, Cr 16%", "motion": "stretches Cr–F"}, {"frequency_cm-1": 537, "symmetry": "Bu (⊥ b)", "relative_intensity": 100, "raman_active": false, "kinetic_energy": "F 60%, Cr 39%", "motion": "stretches Cr–F"}, {"frequency_cm-1": 540, "symmetry": "Ag", "relative_intensity": null, "raman_active": true, "kinetic_energy": "F 78%, Cr 22%", "motion": "stretches Cr–F"}, {"frequency_cm-1": 546, "symmetry": "Au (∥ b)", "relative_intensity": 68, "raman_active": false, "kinetic_energy": "F 77%, Cr 22%", "motion": "stretches Cr–F"}, {"frequency_cm-1": 579, "symmetry": "Bg", "relative_intensity": null, "raman_active": true, "kinetic_energy": "F 58%, Cr 39%", "motion": "stretches Cr–F"}]}, "structure": {"cell": {"a": 5.418, "b": 8.833, "c": 10.276, "beta": 91.46}, "sites": [["Ag", "4a", 0, 0, 0], ["Cu", "4e", 0, 0.3308, 0.25], ["Cr", "4e", 0, 0.6667, 0.25], ["F", "8f", 0.1281, 0.4981, 0.3534], ["F", "8f", 0.1485, 0.1889, 0.8613], ["F", "8f", 0.1936, 0.1778, 0.342]], "relaxed_in": "r²SCAN+U (U = 1 eV on Cr)", "starting_structure": "a calculated one from the Alexandria database"}, "ground_state": {"method": "r²SCAN+U", "program": "dft", "energy_above_hull_meV_per_atom": 34, "magnetic_order": "antiferromagnetic"}, "notes_on_the_results": {"notes": ["The second strongest line, at 476 cm⁻¹, is 81% as strong as the strongest, so a small error could make them change places.", "The Born charges, as means over directions and each element's atoms, are 1.37 for Ag, 2.05 for Cu, 3.03 for Cr and −1.08 for F. A line's dipole needn't follow from the mean Born charges, since their principal values run from 1.43 to 2.55 for Cu and from −1.70 to −0.44 for F.", "The remaining notes are on the crystal's structure and ground state.", "The crystal's relaxation began in space group P-31c with 18 atoms in the primitive cell, and didn't keep that symmetry.", "The crystal has moments on Cu, which has no U, and in our tests on such compounds the gap in r²SCAN+U was typically a third of HSE06's."]}, "run_times": {"this_property": ["r²SCAN+U finite-difference Γ-point phonons with their ground state (36 atoms, 54 k-points, spin-polarised): 75 min on 16 vCPUs (Intel Xeon).", "r²SCAN+U single point with Berry-phase polarisation, 28 runs (36 atoms, 140 k-points, spin-polarised): 98 s to 6.3 min each on 16 vCPUs, summing to 1.8 h.", "HSE06 single point (36 atoms, 16 k-points, spin-polarised): 4.4 min on 16 vCPUs (Intel Xeon).", "HSE06 DFPT permittivity and Born charges with their ground state (36 atoms, 16 k-points, further k-points of its own for the field's response, spin-polarised): 29 min on 32 vCPUs (Intel Xeon).", "Together these used 65 vCPU-hours."]}}